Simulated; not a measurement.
{"formula": "Ge8Se7S", "space_group": "P-1", "property": "point defect", "of": {"defect": "Ga on Ge's site", "site": ["Ge", "2i", 0.3495, 0.4641, 0.1214]}, "method": {"name": "DD-RSH-CAM supercell at one k-point, with the atoms relaxed from where r²SCAN+rVV10 left them after a search in PBEsol, and corrected for its size, with r²SCAN+rVV10's changes of energy in a larger supercell of 192 atoms", "program": "VASP 6.6.1, with our DFT code for the band gap and the permittivities, and pydefect 0.10.1 for the correction", "known_error": "Seventeen donors' levels were 0.19 eV from measured ones on average, but the six deeper than 0.1 eV were 0.4 off and the worst 1.7; those tests had no larger supercell and no relaxation in the hybrid."}, "notes": ["Only the nearest neighbours are listed, so longer bonds may be left out. An element's sites are numbered in the order in which the structure lists them."], "caution": "The crystal's structure or ground state is in some doubt; see the notes after the results.", "values": {"host_band_gap_eV": 1.41, "stable_charges": [1, -1], "further_charges_may_be_stable": true, "transition_levels": [{"charges": "+1/-1", "above_valence_band_eV": 0.5, "below_conduction_band_eV": 0.91}]}, "structure": {"cell": {"a": 8.805, "b": 8.805, "c": 11.539, "alpha": 73.81, "beta": 73.65, "gamma": 62.17}, "sites": [["Ge", "2i", 0.088, 0.2162, 0.1227], ["Ge", "2i", 0.0898, 0.4721, 0.6256], ["Ge", "2i", 0.1533, 0.0244, 0.8768], ["Ge", "2i", 0.1587, 0.7781, 0.3762], ["Ge", "2i", 0.3332, 0.7267, 0.6297], ["Ge", "2i", 0.3495, 0.4641, 0.1214], ["Ge", "2i", 0.4004, 0.2845, 0.8785], ["Ge", "2i", 0.409, 0.0274, 0.3754], ["Se", "2i", 0.0305, 0.5211, 0.1459], ["Se", "2i", 0.1023, 0.0964, 0.3512], ["Se", "2i", 0.1471, 0.1537, 0.6481], ["Se", "2i", 0.2808, 0.7701, 0.1469], ["Se", "2i", 0.358, 0.3437, 0.3496], ["Se", "2i", 0.3936, 0.4076, 0.6505], ["Se", "2i", 0.4698, 0.9778, 0.8529], ["S", "2i", 0.2156, 0.7361, 0.8467]], "relaxed_in": "r²SCAN+rVV10", "starting_structure": "an ordered model of a disordered alloy, made by putting other elements into a structure from the Materials Project or the Crystallography Open Database and relaxing it with the learned potential PET-OMat"}, "ground_state": {"method": "r²SCAN+rVV10", "program": "our DFT code", "energy_above_hull_meV_per_atom": 30, "magnetic_order": "none"}, "notes_on_the_results": {"notes": ["Charges from +1 to −1 were calculated, in a supercell of 96 atoms whose images lie 12.4 Å apart. There, at one mean-value k-point, away from Γ, VASP relaxed 38 defect structures with PBEsol, and then, with r²SCAN+rVV10, the best at each charge that the defect held. A relaxation stops, often at its first step in the second functional, once it is predicted to gain under 4 meV more in the first or 8 meV in the second, and that gain is counted. One that runs out of steps may have up to 50 meV left. The size correction (after Kumagai and Oba) uses a static permittivity of 17 to 22 by axis. Each of three sites of Ge had its own search through the charges. The numbers here are for the site Ge6, on which the defect costs least in r²SCAN+rVV10, to within 0.05 eV, at a charge of 0. Of the eight sites that Ge has, only three were calculated.", "VASP then relaxed the perfect cell and four of the defect's structures in DD-RSH-CAM, on the same lattice but without dispersion forces. The perfect cell's atoms moved by up to 0.03 Å, which gained 0.15 eV, and the defect's structures were given the same moves beforehand. The valence-band top is the perfect cell's highest level, moved by r²SCAN's step from its k-point to the true top. The gap of 1.41 eV is DD-RSH-CAM's by our DFT code on r²SCAN's structure, plus the 0.04 eV by which relaxing widened it at the cell's k-point. DD-RSH-CAM's share of exact exchange falls from 100% at short range to 8% at long range, which is the inverse of the crystal's electronic permittivity, and is half way between at 0.4 Å.", "With r²SCAN+rVV10, VASP also relaxed the states that are stable or nearly so in a larger supercell, of 192 atoms whose images lie 16.4 Å apart, and corrected them likewise. That changed their energies by −0.11 eV at +1, 0.00 eV at 0 and −0.01 eV at −1. DD-RSH-CAM wasn't run in that cell, and its energies at those charges are given the same changes. A still larger cell might move a level by up to as much again, either way.", "As the Fermi level rises through the gap, the defect's charge goes from +1 to −1. (+1/−1) lies 0.50 eV above the valence-band top and 0.91 eV below the conduction-band bottom. It takes more than one electron at once, but there the charge 0 lies 0.03 eV higher, so near that a negative U isn't shown.", "Counting from the valence-band top, the study from r²SCAN+rVV10's energies, in HSE06's gap of 1.4 eV, has (+1/0) at 0.30 eV; (0/−1) at 0.42 eV. That puts (+1/0) 1.11 eV and (0/−1) 0.99 eV below HSE06's conduction-band bottom.", "At a charge of −1, it has 3 Se at 2.71 to 2.75 Å and 2 Ge at 3.15 Å, where Ge had 3 Se at 2.54 Å, and lies 0.3 Å off the site. At a charge of +1, it has 3 Se at 2.35 Å, where Ge had 3 Se at 2.54 Å, and lies 0.9 Å off the site.", "The defect's own relaxation in DD-RSH-CAM gained 0.17 eV at +1, 0.01 eV at 0 and 0.02 eV at −1.", "The following capture's numbers are only for information, and aren't settled, since one of its two states isn't counted as stable. At a charge of 0 the defect can capture an electron from the conduction-band bottom, which frees 0.94 eV. The atoms then move, by 3.4 amu^½ Å in mass-weighted distance, and give 0.39 eV to phonons, so the emission peaks at 0.56 eV. Of that relaxation, 0.05 eV is the correction for the cell's size, mostly for the ions' polarisation beyond it. The motion and its forces are only those within the cell. By the forces that set off that motion, the phonons' mean energy is 21 meV, and so the Huang–Rhys factor is 19. That makes the band 0.21 eV wide at half its height in the cold, and 0.34 eV at 300 K. The two states' parabolas cross 0.20 eV up, which is the classical barrier to capture without light. Any error in DD-RSH-CAM's gap passes into these energies. This capture is at the level (0/−1), 0.47 eV above the valence-band top and 0.94 eV below the conduction-band bottom. That isn't among the levels above, since the state at a charge of 0 misses being stable by 0.03 eV where it comes nearest. In that state, with one unpaired electron and 37% of the atoms' spin on one Ga, it has 3 Se at 2.54 Å, where Ge had 3 Se at 2.54 Å.", "The levels on the other sites are only for information, and are from r²SCAN+rVV10's energies in the first supercell, counted from HSE06's valence-band top. On Ge2 it costs 0.04 eV more in mid-gap, and has (+1/0) at 0.33 eV; (0/−1) at 0.48 eV. On Ge5 it costs 0.03 eV more in mid-gap, and has (+1/0) at 0.35 eV; (0/−1) at 0.50 eV.", "The remaining notes are on the crystal's structure and ground state.", "At its size, the gap in r²SCAN+rVV10 is typically 20 to 40% too narrow, by our tests, and can be under half the real one."]}, "run_times": {"this_property": ["Our DFT code, r²SCAN DFPT permittivity and Born charges with their ground state (32 atoms, 48 k-points, 100-point k-mesh for the density and further k-points of its own for the field's response): 9.8 min on 32 vCPUs (AMD EPYC).", "Our DFT code, RPA@r²SCAN dielectric matrix at one q-point with its ground state (32 atoms, 1 k-point, 3,118 empty bands, 100 eV screening cutoff): 2.0 min on 16 vCPUs (AMD EPYC).", "Our DFT code, DD-RSH-CAM single point (32 atoms, 12 k-points): 5.9 min on 32 vCPUs (Intel Xeon).", "Our DFT code, DD-RSH-CAM's screened stand-in single point with band energies (32 atoms, 12 k-points, bands at 9 k-points): 7.8 min on 32 vCPUs (AMD EPYC).", "Our DFT code, r²SCAN single point, 2 runs (32 atoms): 56 s (18 k-points) and 95 s (60 k-points) on 4 vCPUs (Intel Xeon).", "Our DFT code, r²SCAN single point with band energies (32 atoms, 18 k-points, bands at 68 k-points): 4 s on one H100 GPU.", "Our DFT code, r²SCAN single point with band energies, 2 runs (32 atoms): 54 s (32 k-points, bands at 4 k-points) and 77 s (18 k-points, bands at 52 k-points) on 4 vCPUs (Intel Xeon 6975P-C).", "Our DFT code, HSE06 single point with band energies (32 atoms, 12 k-points, bands at 9 k-points): 14 min on 32 vCPUs (Intel Xeon).", "Our DFT code, r²SCAN DFPT Γ-point phonons, permittivity and Born charges with their ground state (32 atoms, 48 k-points, 100-point k-mesh for the density and further k-points of its own for the field's response): 9.6 min on 32 vCPUs (AMD EPYC).", "pydefect, finite-size charge corrections, 60 runs: 2 to 5 s each on 4 vCPUs, summing to 2.6 min.", "Its runs, timed or not, include those on the perfect crystal, and the semilocal search for the defect's structures."]}}